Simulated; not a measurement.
{"formula": "Na14Fe2O9", "space_group": "P-1", "property": "relaxed structure and formation energy", "method": {"name": "r²SCAN+U (U = 2.5 eV on Fe)", "program": "dft", "known_error": "On oxides and halides with a U in our tests, it missed measured formation enthalpies by 0.03 eV per atom and volumes by 1% on average. Its competing phases and elements may have used any of our builds. Put on one zero, their energies agreed within 0.13 meV per atom in nine of ten, but about one magnetic run in fifty ended in another state."}, "notes": ["A learned potential took the relaxation's first steps, and DFT finished it. No distortion of lower symmetry was looked for, except any that an order of spins or orbitals brings, so the crystal may be unstable against one.", "The hull is built from a list of measured and predicted phases of these elements, in the same method. Most of those were relaxed by a learned potential and then loosely by DFT, which in a few left the potential's cell as it was.", "The energies of the metals with a U, and of O₂, F₂ and Cl₂, each have a shift that is fitted to measured formation enthalpies.", "A label such as Na1 counts that element's sites, in the structure's order.", "The formation energy is relative to bcc Na, Fe's fitted energy and O₂'s fitted energy.", "In our tests on oxides, the gap in r²SCAN with a U missed measured ones by 0.5 eV on average, and was about as often too wide as too narrow.", "r²SCAN+U can choose the wrong magnetic order, or give one to a crystal that really has none."], "caution": "Some of these results are doubtful; see the notes after them.", "structure": {"cell": {"a": 6.564, "b": 6.624, "c": 9.269, "alpha": 89.15, "beta": 89.65, "gamma": 59.87}, "sites": [["Na", "2i", 0, 1.0015, 0.2521], ["Na", "2i", 0.0379, 0.6405, 0.0927], ["Na", "2i", 0.0638, 0.3131, 0.4068], ["Na", "2i", 0.3117, 0.6264, 0.4086], ["Na", "2i", 0.3225, 0.0374, 0.0914], ["Na", "2i", 0.3605, 0.6794, 0.9087], ["Na", "2i", 0.3782, 0.9309, 0.5909], ["Fe", "2i", 0.3324, 0.3309, 0.7394], ["O", "1a", 0, 0, 0], ["O", "2i", 0.0586, 0.2992, 0.6609], ["O", "2i", 0.3064, 0.6402, 0.6655], ["O", "2i", 0.3322, 0.3373, 0.9589], ["O", "2i", 0.3607, 0.9482, 0.3375]], "relaxed_in": "r²SCAN+U (U = 2.5 eV on Fe)", "before_relaxation": {"source": "a calculated one from the Materials Project", "space_group": "P-1", "cell": {"a": 6.672, "b": 6.711, "c": 9.426, "alpha": 89.56, "beta": 89.3, "gamma": 60.3}, "sites": [["Na", "2i", 0.0003, 0.9997, 0.2519], ["Na", "2i", 0.0377, 0.64, 0.0924], ["Na", "2i", 0.0659, 0.3101, 0.408], ["Na", "2i", 0.3137, 0.6247, 0.4073], ["Na", "2i", 0.3215, 0.0394, 0.0917], ["Na", "2i", 0.3603, 0.6791, 0.9078], ["Na", "2i", 0.3769, 0.9335, 0.591], ["Fe", "2i", 0.3304, 0.3332, 0.7404], ["O", "1a", 0, 0, 0], ["O", "2i", 0.0569, 0.3042, 0.6607], ["O", "2i", 0.3021, 0.6422, 0.6641], ["O", "2i", 0.3362, 0.3342, 0.9589], ["O", "2i", 0.3602, 0.9475, 0.3354]]}}, "values": {"formation_energy_eV_per_atom": -1.435, "energy_above_hull_meV_per_atom": 45, "band_gap_eV": 0.27, "gap_is_direct": false, "least_direct_gap_eV": 0.44, "density_g_per_cm3": 2.75, "volume_Å3_per_atom": 13.94, "magnetic_order": "ferromagnetic", "kind_of_order_is_decided_in_this_method": false, "net_moment_μB_per_formula_unit": 8.0, "dimensions_of_bonding": 3, "is_polar": false, "nearest_neighbours_Å": {"Fe–O": 2.04, "Na–O": 2.3}, "neighbours": {"Na1, Na3, Na4 and Na6": "4 O at 2.31 to 2.41 Å [NaO₄, with angles of 89 to 136°]", "Na2 and Na5": "4 O at 2.33 to 2.43 Å [NaO₄, with angles of 91 to 135°]", "Na7": "4 O at 2.30 to 2.38 Å [NaO₄, with angles of 89 to 134°]", "Fe": "4 O (1 at 2.04, 1 at 2.05 and 2 at 2.07 Å) [FeO₄ tetrahedron]", "O1": "8 Na (2 at 2.34 and 6 at 2.41 Å)", "O2, O3, O4 and O5": "1 Fe at 2.04 to 2.07 Å and 6 Na at 2.30 to 2.43 Å"}, "shortest_distances_of_other_pairs_Å": {"Na–Na": 2.69, "Na–Fe": 2.8}, "lowest_mixture_of_other_formulas": [{"formula": "Na4FeO3", "space_group": "Cc", "share_of_atoms": 0.64, "formation_energy_eV_per_atom": -1.522, "structure_is_from": "the Materials Project"}, {"formula": "Na2O", "space_group": "Fm-3m", "share_of_atoms": 0.36, "formation_energy_eV_per_atom": -1.406, "structure_is_from": "the Materials Project"}], "energy_above_that_mixture_meV_per_atom": 45}, "notes_on_the_results": {"notes": ["The lowest orders that were compared lie within 1 meV per magnetic atom of each other, so in this method the crystal would order only below about 10 K, if at all, unless other pairs of spins couple more strongly.", "Through its 4 O, each Na shares edges with 4 to 6 Na and 0 to 1 Fe, and corners with 10 to 14 Na (Na–O–Na 86 to 180°) and 1 to 3 Fe. Through its 4 O, Fe shares edges with 6 Na, and corners with 12 Na.", "Another structure of this formula, one built by analogy in space group P1, is level with the crystal, and has nearly the same volume.", "The magnetic order is undecided, since the lowest states are too close to rank with confidence.", "The gap depends on the order: in r²SCAN+U and on the same k-points, another state, with opposed spins and no net moment, has a gap that is 0.09 eV wider.", "Occupations of the d shells' natural orbitals, out of 1 for each spin, with U = 2.5 eV on Fe: Fe, majority 1.00 × 2, 0.99 × 3 and minority 0.99, 0.11, 0.10, 0.08, 0.06.", "The electrons with a U may settle in several states, and this is the lowest that a search found in this cell.", "The band gap runs from the top of the valence bands at Γ in the minority spin to the bottom of the conduction bands at Γ in the other. The least direct gap within one spin lies at Γ."]}, "run_times": {"relaxation_and_ground_state": ["The learned potential PET-OMat, first guess at the structure, which DFT may not use (25 atoms): 6 s on 4 vCPUs (Intel Xeon).", "r²SCAN+U single point, 26 runs: from 7 s (25 atoms, 18 k-points, spin-polarised, light settings) to 69 s (50 atoms, 40 k-points, spin-polarised, light settings) on 16 vCPUs (Intel Xeon), summing to 17 min.", "r²SCAN+U search for the lowest filling of the orbitals, 2 runs (25 atoms, 12 k-points, spin-polarised, light settings): 26 s to 3.6 min each on 4 vCPUs (Intel Xeon).", "r²SCAN+U relaxation, 3 runs (spin-polarised): from 53 s (25 atoms, 120 k-points, 2 steps) to 88 s (50 atoms, 60 k-points, 2 steps) on 16 vCPUs (Intel Xeon), summing to 3.7 min.", "r²SCAN+U single point with band energies, 2 runs (25 atoms, 120 k-points, spin-polarised): 59 s (bands at 14 k-points) and 60 s (bands at 194 k-points) on 16 vCPUs (Intel Xeon).", "Together these used 6.4 vCPU-hours."]}}